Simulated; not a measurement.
{"formula": "SrIr2Al10", "space_group": "Cmcm", "property": "plasma frequency and Fermi velocity", "method": {"name": "r²SCAN", "program": "The DFT code and BoltzTraP2 26.3.1", "known_error": "In our tests on 28 metals, its plasma frequencies missed the measured ones by 13% in the median and were mostly too high, most of all in the magnets Fe and FeSn, at 1.7 and 2.6 times the measured."}, "notes": ["BoltzTraP2 interpolated the bands from 1547 irreducible k-points. The sums over the Fermi surface are at 300 K, without spin–orbit coupling. The plasma frequency is Drude's, unscreened. All electrons are taken to have one mean free path λ, which isn't calculated. Correlations that make electrons heavier are left out."], "values": {"plasma_frequency_eV": 2.56, "rms_fermi_velocity_1e5_m_per_s": 5.55, "resistivity_times_mean_free_path_1e-16_ohm_m2": 43.6, "lowest_plasma_frequency_eV": 2.41, "highest_plasma_frequency_eV": 2.72, "resistivity_times_mean_free_path_along_best_axis_1e-16_ohm_m2": 40.2, "resistivity_times_mean_free_path_along_worst_axis_1e-16_ohm_m2": 45.7}, "structure": {"cell": {"a": 9.104, "b": 10.331, "c": 9.14}, "sites": [["Sr", "4c", 0, 0.1237, 0.25], ["Ir", "8d", 0.25, 0.25, 0], ["Al", "8e", 0.2246, 0, 0], ["Al", "8f", 0, 0.1619, 0.6027], ["Al", "8f", 0, 0.3798, 0.0537], ["Al", "8g", 0.1467, 0.628, 0.25], ["Al", "8g", 0.2256, 0.3664, 0.25]], "relaxed_in": "r²SCAN", "starting_structure": "a calculated one from the Alexandria database"}, "ground_state": {"method": "r²SCAN", "program": "dft", "energy_above_hull_meV_per_atom": 0, "magnetic_order": "none"}, "notes_on_the_results": {"notes": ["The plasma frequency is 2.72 eV along c, 2.54 along a and 2.41 along b, with a root mean square of 2.56. On their own k-mesh, these sums have 0.13 states per eV and atom at the Fermi level.", "The resistivity times λ is 40.2 × 10⁻¹⁶ Ω m² along c, 45.5 along b and 45.7 along a, with a harmonic mean of 43.6."]}, "run_times": {"this_property": ["r²SCAN single point with band energies, 10 runs (26 atoms, 108 k-points): from 13 s (bands at 42 k-points) to 51 s (bands at 774 k-points) on 16 vCPUs (AMD EPYC), summing to 5.4 min.", "BoltzTraP2, band interpolation and Boltzmann transport, 5 runs (26 atoms, 6 bands): from 3 s (42 irreducible k-points) to 11 s (1,547 irreducible k-points) on 4 vCPUs (AMD EPYC), summing to 24 s.", "Together these used 88 vCPU-minutes."]}}